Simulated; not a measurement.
{"formula": "BaMgTe2", "space_group": "Pnma", "property": "Bader charges", "method": {"name": "r²SCAN+rVV10, with Bader's analysis of the density", "program": "our DFT code", "known_error": "In our tests on over 100 crystals, our DFT code's and VASP's mean charges of an element differed by 0.01 e in the median, and by about 0.3 e at most, in perchlorates, where our DFT code's match a calculation with all the electrons."}, "notes": ["Sites are numbered by element in the order of the structure's list, and are given only where an element's atoms differ by 0.05 e or more.", "A Bader charge is not an oxidation state: in a salt it's usually smaller, and in an alloy it also counts how the atoms share the space.", "Our own script averages the atoms' charges, and gives any maximum of the density on a bond between two like atoms of a non-metal or metalloid to those atoms.", "The values leave out spin–orbit coupling.", "The remaining notes are on the crystal's structure and ground state.", "The gap in r²SCAN+rVV10 is typically 20 to 30% too narrow, by our tests.", "With spin–orbit coupling a gap in r²SCAN+rVV10 is usually too narrow, so it needn't be nearer the real one than the gap without."], "structure": {"cell": {"a": 8.009, "b": 4.632, "c": 14.987}, "sites": [["Ba", "4c", 0.1248, 0.25, 0.1408], ["Mg", "4c", 0.4112, 0.25, 0.8927], ["Te", "4c", 0.1259, 0.25, 0.7535], ["Te", "4c", 0.2201, 0.25, 0.4765]], "relaxed_in": "r²SCAN+rVV10", "starting_structure": "a calculated one from the Alexandria database"}, "values": {"mean_charges_e": {"Ba": 1.42, "Mg": 1.62, "Te": -1.52}, "charges_of_unlike_sites_e": {"Te1": -1.48, "Te2": -1.56}, "mean_basin_volumes_Å3": {"Ba": 29.1, "Mg": 7.4, "Te": 51.2}}, "ground_state": {"method": "r²SCAN+rVV10", "program": "our DFT code", "energy_above_hull_meV_per_atom": 37, "magnetic_order": "none"}, "run_times": {"this_property": ["Our DFT code, r²SCAN+rVV10 single point with Bader charges (16 atoms, 72 k-points): 15 s on 16 vCPUs (AMD EPYC)."]}}